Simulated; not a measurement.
{"formula": "Ni8Pt", "space_group": "I4/mmm", "property": "orbital make-up of the electronic states", "method": {"name": "r²SCAN, with Löwdin's projections of the states", "program": "our DFT code", "known_error": "In our tests on 61 crystals, our DFT code and VASP agreed within 0.05 eV on a centre and 1 point on a share nine times in ten, but another choice of orbitals often changes a share by 10 to 60% of itself, and typically moves a centre by 0.1 eV, or by 0.3 for an early metal's d and 0.7 for a metal's p."}, "notes": ["Our DFT code projects the states on free atoms' orbitals, made orthogonal by Löwdin's method, and our own script averages over energy, so counts and shares are approximate.", "A shell's centre is the mean energy of the middle 80% of its filled states, over all its element's atoms, and its marks are the means around their 10% and 90% points. Its count includes its share of the bonds, so a formally empty shell has one too.", "Energies are from the Fermi level, and states are counted down to −12 eV. A shell may have gaps between its marks, so its centre is a mean and needn't be a level. Weight in a distant band can pull a mark far out, and the centre too.", "Densities of states are of both spins, and are converged to about 5%, except beside narrow peaks and in dips. Those at the Fermi level are averaged over about 0.1 eV, so beside a steep edge they take in its tail.", "The rest of the states lies in shells that aren't named, such as most elements' outer s, or in no orbital, as between the atoms. Most metals' empty p shells aren't projected on, so their neighbours' counts and shares take in part of that weight.", "These states are calculated without spin–orbit coupling, which would split Pt 5d.", "The remaining notes are on the crystal's structure and ground state.", "r²SCAN can give a metal moments that are too large, or that the real one lacks, and can choose the wrong order."], "values": {"filled_shells": {"Ni 3d": {"electrons_per_atom": 8.8, "centre_eV": -2.34, "lower_mark_eV": -4.4, "upper_mark_eV": -0.8}, "Pt 5d": {"electrons_per_atom": 9.1, "centre_eV": -4.14, "lower_mark_eV": -5.9, "upper_mark_eV": -1.1}}, "states_at_the_fermi_level_per_eV_per_atom": 1.19, "mean_states_per_eV_per_atom_in_ranges_from_the_fermi_level": {"−1.5 to 0 eV": 1.69, "−0.3 to 0 eV": 1.02, "0 to 0.3 eV": 1.48, "0 to 1.5 eV": 0.68}, "shares_at_the_fermi_level_percent": {"Ni 3d": 88, "Pt 5d": 5, "the rest": 7}, "states_at_the_fermi_level_per_eV_per_atom_of_its_element": {"Ni 3d": 1.18, "Pt 5d": 0.51}}, "structure": {"cell": {"a": 7.515, "c": 3.545}, "sites": [["Ni", "8h", 0.3285, 0.3285, 0], ["Ni", "8i", 0.3382, 0, 0], ["Pt", "2a", 0, 0, 0]], "relaxed_in": "r²SCAN", "starting_structure": "a calculated one from the Alexandria database"}, "ground_state": {"method": "r²SCAN", "program": "our DFT code", "energy_above_hull_meV_per_atom": 8, "magnetic_order": "ferromagnetic"}, "notes_on_the_results": {"notes": ["Within 1.5 eV of the Fermi level the density of states, per eV and atom and averaged over about 0.1 eV, is highest (2.97) at −1.20 eV. Within 1.5 eV of the Fermi level it is lowest (0.26) at +1.45 eV."]}, "run_times": {"this_property": ["Our DFT code, r²SCAN single point with density of states (9 atoms, 11×11×11 k-mesh, 20×20×20 k-mesh for the density of states, spin-polarised): 71 s on 16 vCPUs (AMD EPYC)."]}}